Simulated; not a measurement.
{"material": "P6₃/mmc Mg(10-10) on C2/m CuAl(10-1)", "family": "joints between two conductors", "design": {"substrate": "CuAl", "film": "Mg", "fit": 1}, "method": "One abrupt interface between two stoichiometric slabs in vacuum, at 0 K, with the film strained to the substrate. Indices are on the axes of each space group's standard setting. Each crystal was relaxed beforehand in r²SCAN+rVV10 in VASP. The learned potential PET-MAD ranked its faces and endings, and with D3 chose the arrangement, and but for magnetic metals and some other magnets set the film's thinning and inner displacements and each slab's far face, which DFT holds as they are. r²SCAN+rVV10 in our DFT code (PAW, 480 eV, dipole correction) relaxed up to 6 Å on each side of the interface, and the same atoms of each slab alone, for up to three pairs of endings. The values are those of the pair with the highest work of separation less the cost of its two cuts, which is the potential's less what the bare slabs gain in DFT.", "check_against_measurements": {"summary": "The works were compared with published values for 30 pairs. The 6 pairs of solid elements, whose values rest on estimated surface energies, were 0.27 J/m² off (root mean square), but the 24 of a metal on a carbide, nitride or boride, mostly measured as liquid drops and then raised by 28% (the median by which the solid metals' calculated surface energies exceed their liquids' measured surface tensions), were 1.3 J/m² too high on average, and their differences hardly beat predicting none (1.15 against 1.26 J/m²). The work functions of 41 faces, nearly all of elements, were 0.31 eV off, and 0.11 eV too low on average. Works between other compounds, and the distance, are unchecked. About a fifth of the library was added after this comparison: most of its magnets, ordered alloys and semimetals, every crystal of over 24 atoms, and those with Pr, Nd or a noble gas.", "properties": {"work of separation": {"bar": "missed, with an error in a change of 1.18 J/m², against a bar of 0.45 and 1.44 for predicting no change", "least_change_taken_as_resolved": "1.45 J/m²"}, "contact potential": {"bar": "missed, with an error in a change of 0.41 eV, against a bar of 0.30 and 0.82 for predicting no change", "least_change_taken_as_resolved": "0.45 eV"}}}, "warnings": ["Nothing tests how far the two crystals would react in time, or whether this interface could be grown. Other faces, endings or oxygen contents can give very different values."], "substrate": {"formula": "CuAl", "space_group": "C2/m", "lattice_lengths_A": [11.932, 4.062, 6.834], "face": "(10-1)", "cells_in_the_ending": 1, "outer_planes_before_relaxing": "CuAl, Al at 0.5 Å, Cu₃Al at 1.3 Å, Al at 2.1 Å", "on_the_relaxed_bare_face": "each element's outermost atom lies at a depth of 0.0 Å for Al and 0.3 Å for Cu", "bare_work_function_eV": 4.52}, "film": {"formula": "Mg", "space_group": "P6_3/mmc", "lattice_lengths_A": [3.142, 3.142, 5.236], "face": "(10-10)", "cells_in_the_ending": 1, "outer_planes_before_relaxing": "Mg, Mg at 0.9 Å, Mg at 2.7 Å", "note": "The lattice lengths are the unstrained crystal's, and the bare levels the strained film's.", "bare_work_function_eV": 3.69}, "fit": "5 cells of Mg(10-10) on 2 of CuAl(10-1), with [2-42-3] along [010], in 79.6 Å² and 130 atoms; the film is strained by −0.2% and −3.0% in the plane and +1.0% along its normal", "values": {"work_of_separation_J_per_m2": 1.79, "shortest_distance_across_A": 2.53, "contact_potential_eV": -0.83}, "standard_errors": {"contact_potential_eV": 0.07, "shortest_distance_across_A": 0.02}, "definitions": {"work_of_separation_J_per_m2": "The energy to part the interface into two relaxed slabs, with the film still strained.", "shortest_distance_across_A": "The shortest distance between an atom of the substrate and one of the film.", "contact_potential_eV": "The film's work function less the substrate's, on the bare faces that join.", "standard_errors": "Rough allowances for tied endings, a field in a slab, charge in r²SCAN's bands or a semimetal's gap on the k-mesh. They aren't statistical, and leave out the method's own error."}, "search": ["the learned potential PET-MAD, with D3's dispersion, relaxed 30 placings of 3 pairs of endings, and has a work of separation of 2.03 J/m² for this one", "CuAl ends, before relaxing and in one cell of its face, in CuAl, Al at 0.5 Å, Cu₃Al at 1.3 Å, Al at 2.1 Å", "Mg ends, before relaxing and in one cell of its face, in Mg, Mg at 0.9 Å, Mg at 2.7 Å"], "other_endings": ["in the same DFT with CuAl ending in Cu, Al at 0.3 Å, Cu₃Al at 1.1 Å, Al at 1.9 Å, which ranks 0.04 J/m² behind: contact potential −0.69 eV and work of separation 1.79 J/m², with a bare work function of 4.38 eV for CuAl and Mg–Cu nearest across (its joined cell's furthest atom, of Mg, moved 1.31 Å; less sure, for a rearranged joined cell)", "in the same DFT with CuAl ending in Al, CuAl at 0.9 Å, Al at 1.3 Å, Cu₃Al at 2.1 Å, which ranks 0.12 J/m² behind: contact potential −0.67 eV and work of separation 1.71 J/m², with a bare work function of 4.36 eV for CuAl and Mg–Cu nearest across (its joined cell's furthest atom, of Al, moved 1.57 Å; less sure, for a rearranged joined cell and a rearranged bare slab)", "another pair of endings ties with the first, in this ranking or in the potential's alone, so its values could have come first"], "bonding": "shortest distance across 2.53 Å (Mg–Cu, the film's atom first); contacts within 1.17 times their covalent radii and 0.7 Å of both atoms' shortest: Mg–Cu 16.3 per nm² at 2.53–3.10 Å, Mg–Al 13.8 per nm² at 2.65–3.04 Å", "structure": {"cell_A": [[-8.124, 0.0, 0.0], [-4.062, -9.795, 0.0], [0.0, 0.0, 40.32]], "symbols": "Al Cu Al Cu Cu Al Cu Al Cu Al Al Cu Al Cu Cu Al Cu Al Cu Al Al Cu Al Cu Cu Al Cu Al Cu Al Al Cu Al Cu Cu Al Cu Al Cu Al Al Cu Al Cu Cu Al Cu Al Cu Al Al Cu Al Cu Cu Al Cu Al Cu Al Al Cu Al Cu Cu Al Cu Al Cu Al Al Cu Al Cu Cu Al Cu Al Cu Al Mg Mg Mg Mg Mg Mg Mg Mg Mg Mg Mg Mg Mg Mg Mg Mg Mg Mg Mg Mg Mg Mg Mg Mg Mg Mg Mg Mg Mg Mg Mg Mg Mg Mg Mg Mg Mg Mg Mg Mg Mg Mg Mg Mg Mg Mg Mg Mg Mg Mg", "substrate_atoms": 80, "positions_from_the_learned_potential_A": [[-4.06, -1.53, 7.16], [-4.06, -8.75, 7.41], [-4.06, -6.19, 7.92], [-6.09, -7.46, 8.29], [-6.09, -4.95, 8.5], [-2.03, -0.05, 8.18], [-6.09, -2.41, 8.49], [-8.12, -3.66, 9.1], [-8.13, -1.06, 9.57], [-8.12, -8.36, 9.8], [-6.09, -6.46, 10.5], [-6.09, -3.8, 10.71], [-6.09, -1.17, 11.0], [-8.13, -2.53, 11.67], [-4.06, -0.0, 11.85], [-8.12, -4.89, 11.74], [-8.12, -7.26, 11.99], [-6.09, -8.58, 12.6], [-6.09, -5.95, 12.91], [-6.09, -3.36, 13.12], [-8.12, -1.52, 13.88], [-4.06, -8.72, 14.09], [-4.06, -6.09, 14.4], [-6.09, -7.43, 15.01], [-6.1, -4.87, 15.16], [-6.09, -9.78, 15.19], [-6.09, -2.35, 15.34], [-8.13, -3.71, 16.03], [-8.11, -1.05, 16.28], [-8.14, -8.25, 16.51], [-6.16, -6.3, 17.15], [-6.1, -3.83, 17.48], [-6.09, -1.18, 17.81], [-8.12, -2.49, 18.46], [-8.12, -9.77, 18.6], [-8.22, -4.8, 18.99], [-8.15, -7.21, 18.68], [-6.05, -8.51, 18.76], [-6.14, -6.03, 19.54], [-5.97, -3.5, 19.86], [-8.13, -1.53, 7.16], [-8.13, -8.75, 7.41], [-8.12, -6.19, 7.92], [-10.16, -7.46, 8.29], [-10.16, -4.95, 8.5], [-6.09, -0.05, 8.18], [-2.03, -2.41, 8.49], [-4.06, -3.66, 9.1], [-4.06, -1.06, 9.57], [-4.06, -8.36, 9.8], [-10.16, -6.46, 10.5], [-2.03, -3.8, 10.71], [-2.03, -1.17, 11.0], [-4.06, -2.53, 11.67], [-0.0, -0.0, 11.85], [-4.06, -4.89, 11.74], [-4.06, -7.26, 11.99], [-10.16, -8.58, 12.6], [-10.16, -5.95, 12.91], [-2.03, -3.36, 13.12], [-4.06, -1.52, 13.88], [-8.12, -8.72, 14.09], [-8.12, -6.09, 14.4], [-10.16, -7.41, 15.05], [-10.15, -4.89, 15.2], [-10.16, -9.78, 15.21], [-2.02, -2.36, 15.34], [-4.06, -3.7, 15.98], [-4.07, -1.04, 16.26], [-4.06, -8.23, 16.51], [-10.13, -6.38, 17.28], [-2.02, -3.84, 17.51], [-2.03, -1.2, 17.73], [-4.11, -2.48, 18.39], [-12.14, -9.8, 18.58], [-4.01, -4.88, 18.67], [-4.02, -7.26, 18.71], [-10.14, -8.52, 19.35], [-10.18, -6.05, 19.76], [-2.19, -2.94, 19.8], [-9.79, -7.36, 33.16], [-4.51, -6.38, 32.33], [-11.01, -8.34, 30.44], [-5.73, -7.35, 29.54], [-9.79, -7.36, 27.7], [-4.51, -6.38, 26.77], [-11.02, -8.35, 24.99], [-5.69, -7.46, 23.81], [-9.99, -7.56, 22.21], [-4.34, -6.21, 21.3], [-7.35, -5.4, 33.16], [-2.07, -4.42, 32.33], [-8.57, -6.38, 30.44], [-3.29, -5.4, 29.54], [-7.35, -5.4, 27.7], [-2.07, -4.42, 26.77], [-8.56, -6.39, 24.79], [-3.36, -5.45, 24.19], [-7.22, -5.35, 22.0], [-1.95, -4.56, 21.89], [-4.92, -3.44, 33.16], [-7.76, -2.46, 32.33], [-6.13, -4.42, 30.44], [-8.98, -3.44, 29.54], [-4.92, -3.44, 27.7], [-7.76, -2.46, 26.77], [-6.14, -4.43, 24.96], [-8.88, -3.38, 24.17], [-4.81, -3.39, 22.41], [-7.96, -2.39, 21.29], [-2.48, -1.48, 33.16], [-5.32, -0.5, 32.33], [-3.7, -2.46, 30.44], [-6.54, -1.48, 29.54], [-2.48, -1.48, 27.7], [-5.32, -0.5, 26.77], [-3.68, -2.43, 24.99], [-6.6, -1.34, 23.87], [-2.43, -1.37, 22.24], [-5.22, -0.89, 20.88], [-4.1, -9.32, 33.16], [-6.95, -8.34, 32.33], [-1.26, -0.5, 30.44], [-8.16, -9.31, 29.54], [-4.1, -9.31, 27.7], [-6.95, -8.33, 26.77], [-1.26, -0.47, 24.96], [-8.2, -9.35, 23.95], [-4.26, -9.23, 21.27], [-7.33, -8.27, 21.15]], "relaxed_positions_A": [[-4.06, -1.53, 7.16], [-4.06, -8.75, 7.41], [-4.06, -6.19, 7.92], [-6.09, -7.46, 8.29], [-6.09, -4.95, 8.5], [-2.03, -0.05, 8.18], [-6.09, -2.41, 8.49], [-8.12, -3.66, 9.1], [-8.13, -1.06, 9.57], [-8.12, -8.36, 9.8], [-6.09, -6.46, 10.5], [-6.09, -3.8, 10.71], [-6.09, -1.17, 11.0], [-8.13, -2.53, 11.67], [-4.06, -0.0, 11.85], [-8.12, -4.89, 11.74], [-8.12, -7.26, 11.99], [-6.09, -8.58, 12.6], [-6.09, -5.95, 12.91], [-6.09, -3.36, 13.12], [-8.12, -1.52, 13.88], [-4.06, -8.72, 14.09], [-4.06, -6.09, 14.4], [-6.09, -7.41, 15.04], [-6.11, -4.86, 15.17], [-6.08, -9.78, 15.23], [-6.1, -2.36, 15.33], [-8.13, -3.7, 16.04], [-8.11, -1.06, 16.3], [-8.14, -8.24, 16.51], [-6.16, -6.28, 17.17], [-6.11, -3.81, 17.48], [-6.1, -1.19, 17.83], [-8.11, -2.47, 18.54], [-8.14, -9.74, 18.61], [-8.21, -4.79, 19.03], [-8.17, -7.2, 18.69], [-6.07, -8.5, 18.74], [-6.15, -6.05, 19.6], [-5.96, -3.52, 19.9], [-8.13, -1.53, 7.16], [-8.13, -8.75, 7.41], [-8.12, -6.19, 7.92], [-10.16, -7.46, 8.29], [-10.16, -4.95, 8.5], [-6.09, -0.05, 8.18], [-2.03, -2.41, 8.49], [-4.06, -3.66, 9.1], [-4.06, -1.06, 9.57], [-4.06, -8.36, 9.8], [-10.16, -6.46, 10.5], [-2.03, -3.8, 10.71], [-2.03, -1.17, 11.0], [-4.06, -2.53, 11.67], [-0.0, -0.0, 11.85], [-4.06, -4.89, 11.74], [-4.06, -7.26, 11.99], [-10.16, -8.58, 12.6], [-10.16, -5.95, 12.91], [-2.03, -3.36, 13.12], [-4.06, -1.52, 13.88], [-8.12, -8.72, 14.09], [-8.12, -6.09, 14.4], [-10.16, -7.4, 15.07], [-10.15, -4.87, 15.2], [-10.16, -9.77, 15.23], [-2.03, -2.36, 15.35], [-4.07, -3.68, 15.99], [-4.08, -1.04, 16.3], [-4.05, -8.21, 16.51], [-10.13, -6.37, 17.29], [-2.03, -3.83, 17.5], [-2.03, -1.23, 17.8], [-4.12, -2.45, 18.48], [-12.14, -9.76, 18.55], [-4.04, -4.87, 18.65], [-4.03, -7.24, 18.72], [-10.16, -8.48, 19.41], [-10.19, -5.99, 19.79], [-2.2, -3.11, 19.85], [-9.75, -7.35, 33.32], [-4.48, -6.38, 32.5], [-10.97, -8.33, 30.6], [-5.69, -7.35, 29.71], [-9.76, -7.35, 27.87], [-4.47, -6.37, 26.94], [-10.98, -8.35, 25.15], [-5.64, -7.46, 23.89], [-10.03, -7.63, 22.32], [-4.31, -6.19, 21.32], [-7.32, -5.4, 33.32], [-2.04, -4.42, 32.5], [-8.54, -6.37, 30.6], [-3.26, -5.39, 29.71], [-7.32, -5.39, 27.87], [-2.04, -4.41, 26.94], [-8.54, -6.39, 24.92], [-3.33, -5.44, 24.31], [-7.15, -5.31, 22.13], [-1.86, -4.63, 22.0], [-4.88, -3.44, 33.32], [-7.72, -2.46, 32.5], [-6.1, -4.41, 30.6], [-8.94, -3.43, 29.71], [-4.88, -3.43, 27.87], [-7.72, -2.45, 26.94], [-6.1, -4.42, 25.08], [-8.87, -3.37, 24.28], [-4.74, -3.37, 22.48], [-7.96, -2.41, 21.34], [-2.44, -1.48, 33.32], [-5.29, -0.5, 32.5], [-3.66, -2.45, 30.6], [-6.5, -1.47, 29.71], [-2.44, -1.47, 27.87], [-5.29, -0.49, 26.94], [-3.65, -2.43, 25.12], [-6.58, -1.36, 23.96], [-2.4, -1.39, 22.32], [-5.21, -0.88, 20.92], [-4.07, -9.31, 33.32], [-6.91, -8.33, 32.5], [-1.22, -0.5, 30.6], [-8.13, -9.31, 29.71], [-4.07, -9.31, 27.87], [-6.91, -8.33, 26.94], [-1.24, -0.47, 25.11], [-8.16, -9.36, 24.04], [-4.28, -9.24, 21.23], [-7.35, -8.22, 21.17]], "largest_force_eV_per_A": 0.024}, "run_times": ["structure search with the learned potential PET-MAD and D3 (130 atoms): 236 s on 16 vCPUs (AMD EPYC).", "r²SCAN+rVV10 relaxation of a slab in our DFT code, 7 runs (50 to 130 atoms): 41 to 408 s each on 16 vCPUs (AMD EPYC, Intel Xeon).", "r²SCAN+rVV10 single point of a slab in our DFT code, 7 runs (50 to 130 atoms): 54 to 316 s each on 16 vCPUs (AMD EPYC, Intel Xeon)."]}